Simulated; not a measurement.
{"formula": "LaRhO3", "space_group": "Pnma", "property": "point defect", "of": {"defect": "Rh vacancy"}, "method": {"name": "HSE06 supercell at one k-point, with the atoms held where r²SCAN left them after a search in PBEsol, and corrected for its size", "program": "VASP 6.6.1, with our DFT code for the band gap and the permittivities, and pydefect 0.10.1 for the correction", "known_error": "This sort of defect wasn't checked systematically, but donors' levels deeper than 0.1 eV were 0.3 eV from measured ones on average, and anion vacancies' 0.5 eV; it binds localised holes less deeply than our study in r²SCAN, by up to 2 eV in the widest gaps."}, "notes": ["Charges from +1 to −3 were calculated, in a supercell of 80 atoms whose images lie 11.0 Å apart. There, at one mean-value k-point, away from Γ, VASP relaxed 28 defect structures with PBEsol, and then, with r²SCAN, the best at each charge that the defect held. A relaxation stops, often at its first step in the second functional, once it is predicted to gain under 4 meV more in the first or 8 meV in the second, and that gain is counted. One that runs out of steps may have up to 50 meV left. The size correction (after Kumagai and Oba) uses a static permittivity of 21 to 22 by axis.", "At a charge of −1 or above, the vacancy's holes can bond the anions around it in many ways. So further starting structures brought those anions together, or moved one towards the empty site. The most promising new structures, if any, were also relaxed in r²SCAN, and count where it finds them clearly lower. A still lower one isn't ruled out."], "caution": "Some of these results are doubtful; see the notes after them.", "values": {"host_band_gap_eV": 2.13, "stable_charges": null, "transition_levels": [{"charges": "0/-1", "above_valence_band_eV": null, "below_conduction_band_eV": null}, {"charges": "-1/-2", "above_valence_band_eV": null, "below_conduction_band_eV": null}, {"charges": "-2/-3", "above_valence_band_eV": 0.43, "below_conduction_band_eV": 1.7}]}, "structure": {"cell": {"a": 5.751, "b": 7.904, "c": 5.516}, "sites": [["La", "4c", 0.0616, 0.25, 0.4843], ["Rh", "4a", 0, 0, 0], ["O", "4c", 0.4759, 0.25, 0.5966], ["O", "8d", 0.2004, 0.5493, 0.6951]], "relaxed_in": "r²SCAN", "starting_structure": "a measured one from the Crystallography Open Database"}, "ground_state": {"method": "r²SCAN", "program": "our DFT code", "energy_above_hull_meV_per_atom": 0, "magnetic_order": "none"}, "notes_on_the_results": {"notes": ["VASP then ran HSE06 on two of the defect's structures and on the perfect cell, with the atoms held. Those are the states that were stable in r²SCAN or might become so, and the hybrid hasn't tested any other charge. The valence-band top is the perfect cell's highest level, moved by r²SCAN's step from its k-point to the true top, and the gap of 2.1 eV is HSE06's by our DFT code.", "As the Fermi level rises through the gap, the defect's charge seems to go from 0 to −1, then −2, then −3. (0/−1) isn't settled: at a charge of 0, a further hole may well be held like the one before it, but this method can't show by how much. (−1/−2) isn't settled: at a charge of −1, a further hole may well be held like the one before it, but this method can't show by how much. (−2/−3) lies 0.43 eV above the valence-band top and 1.70 eV below the conduction-band bottom. It isn't known whether the defect can turn positive.", "Counting from the valence-band top, the study from r²SCAN's energies, in the same gap, has (0/−1) not settled; (−1/−2) not settled; (−2/−3) at 0.46 eV. That study's energy at a charge of −2 isn't plain r²SCAN's, whose self-interaction tends to spread a carrier. The trapped hole's energy is taken from its orbital, as calculated in the same structure without that carrier. Not all of that study's levels are settled.", "At a charge of −3, its 6 nearest O (at first 2.07 Å away) move about 0.1 Å outwards. At a charge of −2, with one unpaired electron and 61% of the atoms' spin on one Rh, its 6 nearest O (at first 2.07 Å away) move about 0.1 Å outwards.", "With self-interaction taken out, the study in r²SCAN traps a hole 0.46 eV from the valence-band top, at a charge of −2. Methods can differ by half an eV or more on such a carrier, even on one structure.", "The remaining notes are on the crystal's structure and ground state.", "Learned potentials relaxed some other structures of this formula and put them higher, and DFT didn't calculate them, so one may still be lower.", "In our tests on compounds of Rh, Ir, Pd, Pt or Au with oxygen or a halogen, so narrow a gap in r²SCAN was typically 45 to 65% narrower than HSE06's, which may itself be too wide."]}, "run_times": {"this_property": ["Our DFT code, r²SCAN single point (20 atoms, 36 k-points): 9 s on 4 vCPUs (AMD EPYC).", "Our DFT code, HSE06 single point with band energies (20 atoms, 64 k-points, bands at 1 k-point): 3.4 min on 16 vCPUs (AMD EPYC).", "Our DFT code, r²SCAN single point with band energies (20 atoms, 90 k-points, bands at 4 k-points): 16 s on 4 vCPUs (AMD EPYC).", "Our DFT code, r²SCAN DFPT Γ-point phonons, permittivity and Born charges with their ground state (20 atoms, 96 k-points, further k-points of its own for the field's response): 2.0 min on 16 vCPUs (AMD EPYC).", "pydefect, finite-size charge corrections, 36 runs: 2 to 4 s each on 4 vCPUs (AMD EPYC), summing to 96 s.", "Its runs, timed or not, include those on the perfect crystal, and the semilocal search for the defect's structures."]}}